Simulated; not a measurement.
{"material": "amorphous BeO on monolayer MoTe₂", "family": "amorphous insulators on monolayer channels", "design": {"channel": "MoTe2", "host": "Be", "guest": null, "share": 0.2, "nitrogen": 0}, "what": "band alignment of amorphous BeO and monolayer MoTe₂, as the mean of 16 stacks", "method": "A stack is periodic, with one perfect trigonal prismatic sheet of 12 formula units between the two faces of a film of the insulator. The film was melted and quenched alone by the learned potential PET-MAD, with every mass set to 25 u, and four hydrogens on each face, which extra anions balance (two H₂O in an oxide). Restraints kept it within 21 Å, the anions apart, and each hydrogen on an anion near its face. That potential, with D3's dispersion, laid the sheet on the film and set the stack's height. Then r²SCAN+rVV10 relaxed its atoms for up to about eight steps at Γ, and r²SCAN at one other k-point lined up the sheet and the film's middle by the potentials at their atoms. The insulator's edges are medians over 6 cells of the glass alone, which PET-MAD quenched and r²SCAN relaxed. They are from PBE0 with 1/ε∞ of exact exchange, in one snapshot of PET-MAD's zero-point and 300 K vibrations. The sheet is cut from the 2H crystal, as r²SCAN+rVV10 relaxes that. Its edges are the free sheet's in HSE06, each moved as spin–orbit coupling moves r²SCAN's. The code is our DFT code, but for the crystal, the spin–orbit shifts and the glass's ε∞, which are VASP's. The optical permittivity is from r²SCAN in VASP.", "check_against_measurements": {"summary": "This method failed its check, against 20 barriers for holes by photoemission on MoS₂ and WS₂ of one or more layers. A change of insulator was 1.31 eV off (root mean square), where 0.5 was allowed and predicting no change gives 1.28. The values were 1.0 eV off, and the worst, one each of TiO₂ and ZnO, 2.5 eV. Three changes of channel on silica were 0.95 eV off, against 0.57. Six conduction edges by internal photoemission were from 0.4 eV too low to 1.4 eV too high. These figures are from before hydrogen was tethered to the anions in the melt. The channel's gap, which the barrier for electrons subtracts, is unchecked, as are the density, the permittivity and the bonds.", "properties": {}}, "caveats": ["The barriers rest on the dipoles of the film's faces, which the potential and the assumed amount of hydrogen set, and the standard errors leave that out. The potential feels no long-range field, and nothing keeps a film unpolarised. So a stack's barriers are for the film's middle, between faces whose own can differ by 2 eV. An insulator that is grown on a sheet may meet it quite differently, and its screening of the sheet's gap isn't included.", "A stack has a gap if r²SCAN gives it over 0.3 eV at its one k-point. The others are averaged in, and the mean is unsound if they are the majority.", "By our own rule, a cell is partly crystallised if its cations' strongest Bragg peak is over half a perfect crystal's. Glassy ones have 0.15 to 0.4 of it, and some lie between.", "The hybrid's gaps of these glasses can miss those of real films by about 2 eV either way. Silica's is 9.9 eV against a measured 8.9 (Afanas'ev and Stesmans, 2000).", "The quick quench leaves defects in some films, such as molecules of water, or silicon with under four anions."], "percent_of_stacks_with_a_gap": 100.0, "channel_gap_ev": 1.373, "values": {"electron_barrier_ev": 3.506, "hole_barrier_ev": 3.456, "insulator_gap_ev": 8.335, "density_g_cm3": 2.383, "optical_permittivity": 2.65}, "standard_errors_of_sampling": {"electron_barrier_ev": 0.123, "hole_barrier_ev": 0.109, "insulator_gap_ev": 0.094, "density_g_cm3": 0.022, "optical_permittivity": 0.014}, "standard_deviation_between_stacks_ev": 0.408, "with_the_glass_edges_from": {"r2scan": {"electron_barrier_ev": 2.673, "hole_barrier_ev": 1.45}, "hse06": {"electron_barrier_ev": 2.949, "hole_barrier_ev": 2.327}, "dielectric_dependent_pbe0_at_rest": {"electron_barrier_ev": 3.677, "hole_barrier_ev": 3.611}}, "partly_crystallised_but_counted_with_the_rest": {"stacks": "0 of 16", "cells_of_the_glass": "0 of 6"}, "estimate_for_four_sheets": {"how": "No such stack was calculated. Four free sheets' edges are placed by the potentials at their outermost sheet's atoms, in the monolayer's line-up. They are from a 6×6 k-mesh, which can widen the gap by about 0.1 eV.", "electron_barrier_ev": 3.526, "hole_barrier_ev": 3.449, "channel_gap_ev": 1.36}, "definitions": "The barrier for holes is the channel's valence edge less the insulator's, and that for electrons is the insulator's conduction edge less the channel's. By our own rule, the glass's valence edge passes over one filled level for every 20 anions, which in oxides usually puts it 0.2 to 0.7 eV under the highest, and with nitrogen can put it further. Its conduction edge passes over up to as many empty levels that are spread over fewer than ten atoms.", "run_times": ["r²SCAN and HSE06 on the channel in our DFT code, 2 runs (3 to 12 atoms): 17 to 235 s each on 16 vCPUs (AMD EPYC, Intel Xeon).", "melt, quench and vibrations of the glass with PET-MAD, 6 runs (152 atoms): 3,662 to 5,825 s each on 4 vCPUs (AMD EPYC).", "r²SCAN relaxation of the glass in our DFT code, 6 runs (152 atoms): 61 to 230 s each on 16 vCPUs (AMD EPYC, Intel Xeon).", "levels of the glass in our DFT code, once with HSE06 and twice with dielectric-dependent PBE0, 6 runs (152 atoms): 126 to 235 s each on 16 vCPUs (AMD EPYC, Intel Xeon).", "melt and quench of the film with PET-MAD, 16 runs (220 atoms): 1,526 to 5,645 s each on 4 vCPUs (AMD EPYC, Intel Xeon).", "relaxation of the sheet on the film with PET-MAD and D3, 16 runs (256 atoms): 835 to 1,435 s each on 4 vCPUs (AMD EPYC).", "r²SCAN+rVV10 relaxation of the stack in our DFT code, 16 runs (256 atoms): 81 to 168 s each on 16 vCPUs (AMD EPYC)."]}